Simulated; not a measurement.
{"formula": "Ni6GeSb", "space_group": "P4/mmm", "property": "relaxed structure and formation energy", "method": {"name": "r²SCAN", "program": "dft", "known_error": "On alloys and other crystals with few anions or none in our tests, it missed measured formation enthalpies by 0.05 eV per atom and volumes by 1.5% on average. Its competing phases and elements may have used any of our builds. Put on one zero, their energies agreed within 0.13 meV per atom in nine of ten, but about one magnetic run in fifty ended in another state."}, "notes": ["A learned potential took the relaxation's first steps, and DFT finished it. No distortion of lower symmetry was looked for, except any that an order of spins or orbitals brings, so the crystal may be unstable against one.", "The values with spin–orbit coupling rest on a further run, with no atom moved. All the others leave it out.", "The hull is built from a list of measured and predicted phases of these elements, in the same method. Most of those were relaxed by a learned potential and then loosely by DFT, which in a few left the potential's cell as it was.", "In our tests the cohesive energies of 22 transition metals missed by 0.4 eV per atom on average, and a compound carries its elements' errors in proportion.", "The states at the Fermi level are averaged over about 0.1 eV.", "A label such as Ni1 counts that element's sites, in the structure's order.", "The formation energy is relative to ferromagnetic fcc Ni, diamond Ge and rhombohedral Sb.", "Our list of phases has no other structure of this formula, so none was compared."], "structure": {"cell": {"a": 3.623, "c": 7.19}, "sites": [["Ni", "1a", 0, 0, 0], ["Ni", "1b", 0, 0, 0.5], ["Ni", "4i", 0, 0.5, 0.2382], ["Ge", "1c", 0.5, 0.5, 0], ["Sb", "1d", 0.5, 0.5, 0.5]], "relaxed_in": "r²SCAN", "before_relaxation": {"source": "a calculated one from the Alexandria database", "space_group": "P4/mmm", "cell": {"a": 3.666, "c": 7.266}, "sites": [["Ni", "1a", 0, 0, 0], ["Ni", "1b", 0, 0, 0.5], ["Ni", "4i", 0, 0.5, 0.2384], ["Ge", "1c", 0.5, 0.5, 0], ["Sb", "1d", 0.5, 0.5, 0.5]]}}, "values": {"formation_energy_eV_per_atom": -0.162, "energy_above_hull_meV_per_atom": 24, "cohesive_energy_eV_per_atom": 4.45, "band_gap_eV": 0.0, "states_at_fermi_level_per_eV_per_atom": 0.45, "unenhanced_sommerfeld_coefficient_mJ_per_K2_per_mol_of_atoms": 1.07, "density_g_per_cm3": 9.62, "volume_Å3_per_atom": 11.79, "magnetic_order": "none", "formation_energy_with_spin_orbit_eV_per_atom": -0.16, "band_gap_with_spin_orbit_eV": 0.0, "states_at_fermi_level_with_spin_orbit_per_eV_per_atom": 0.46, "dimensions_of_bonding": 3, "is_polar": false, "nearest_neighbours_Å": {"Ni–Ge": 2.49, "Ni–Ni": 2.49, "Ni–Sb": 2.56}, "neighbours": {"Ni1": "8 Ni at 2.49 Å and 4 Ge at 2.56 Å [cuboctahedron]", "Ni2": "4 Sb at 2.56 Å and 8 Ni at 2.61 Å [cuboctahedron]", "Ni3": "8 Ni (2 at 2.49, 4 at 2.56 and 2 at 2.61 Å), 2 Ge at 2.49 Å and 2 Sb at 2.61 Å [cuboctahedron]", "Ge": "12 Ni (8 at 2.49 and 4 at 2.56 Å) [cuboctahedron]", "Sb": "12 Ni (4 at 2.56 and 8 at 2.61 Å) [cuboctahedron]"}, "shortest_distances_of_other_pairs_Å": {"Ge–Sb": 3.6, "Ge–Ge": 3.62, "Sb–Sb": 3.62}, "lowest_mixture_of_other_formulas": [{"formula": "Ni3Ge", "space_group": "Pm-3m", "share_of_atoms": 0.5, "formation_energy_eV_per_atom": -0.244, "structure_is_from": "the Materials Project"}, {"formula": "NiSb", "space_group": "P6_3/mmc", "share_of_atoms": 0.25, "formation_energy_eV_per_atom": -0.255, "structure_is_from": "the Materials Project"}, {"formula": "Ni", "share_of_atoms": 0.25}], "energy_above_that_mixture_meV_per_atom": 24}, "notes_on_the_results": {"notes": ["The relaxed crystal is itself among the listed phases, one from Alexandria.", "No lower state came from starting with parallel spins."]}, "run_times": {"relaxation_and_ground_state": ["The learned potential PET-OMat, first guess at the structure, which DFT may not use (8 atoms): 10 s on 4 vCPUs (AMD EPYC).", "r²SCAN single point, 5 runs (8 atoms): from 8 s (384 k-points, light settings) to 15 s (384 k-points, spin-polarised, light settings) on 4 vCPUs (AMD EPYC), summing to 59 s.", "r²SCAN relaxation (8 atoms, 384 k-points, 5 steps): 15 s on 4 vCPUs (AMD EPYC).", "r²SCAN single point with band energies (8 atoms, 486 k-points, bands at 234 k-points): 23 s on 4 vCPUs (AMD EPYC).", "r²SCAN single point with density of states (8 atoms, 216 k-points, 1,728-point k-mesh for the density of states): 18 s on 4 vCPUs (AMD EPYC).", "r²SCAN+SOC single point with density of states (8 atoms, 216 k-points, 1,728-point k-mesh for the density of states): 20 s on 16 vCPUs (AMD EPYC).", "Together these used 14 vCPU-minutes."]}}